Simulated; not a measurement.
{"formula": "Ag3NpF8", "space_group": "I4/mmm", "property": "relaxed structure and formation energy", "method": {"name": "r²SCAN+U (U = 1 eV on Np)", "program": "dft", "known_error": "On 18 oxides and halides of Np and Pu in our tests, each left out of the fit of its elements' energies, it missed measured formation enthalpies by 0.04 eV per atom on average, but, partly against estimated enthalpies, it put some halides 0.05 to 0.27 too low."}, "notes": ["A learned potential took the relaxation's first steps, and DFT finished it. No distortion of lower symmetry was looked for, except any that an order of spins or orbitals brings, so the crystal may be unstable against one.", "The values with spin–orbit coupling rest on a further run, with no atom moved and the spins started along c. All the others leave it out.", "The hull is built from a list of measured and predicted phases of these elements, in the same method. Most of those were relaxed by a learned potential and then loosely by DFT, which in a few left the potential's cell as it was.", "The energies of the metals with a U, and of O₂, F₂ and Cl₂, each have a shift that is fitted to measured formation enthalpies.", "In our tests on halides, partly against estimated enthalpies, the method favoured trivalent Np too much, by up to 0.25 eV per atom, which bears on the energy above the hull.", "The states at the Fermi level are averaged over about 0.1 eV.", "A label such as Ag1 counts that element's sites, in the structure's order.", "The formation energy is relative to fcc Ag, Np's fitted energy and F₂'s fitted energy.", "Our list of phases has no other structure of this formula, so none was compared.", "The moments on neptunium are the spins alone, without the orbital moment, which opposes the spin and is usually as large or larger. The real moments on neptunium, and their order, may be quite different, or they may vanish.", "Neptunium has no stable isotope, so this crystal is radioactive.", "The formation energy isn't corrected for spin–orbit coupling.", "r²SCAN+U can choose the wrong magnetic order, or give one to a crystal that really has none."], "caution": "Some of these results are doubtful; see the notes after them.", "values": {"formation_energy_eV_per_atom": -2.376, "energy_above_hull_meV_per_atom": 5, "band_gap_eV": 0.0, "states_at_fermi_level_per_eV_per_atom": 0.64, "unenhanced_sommerfeld_coefficient_mJ_per_K2_per_mol_of_atoms": 1.51, "density_g_per_cm3": 6.85, "volume_Å3_per_atom": 14.39, "magnetic_order": "ferromagnetic", "kind_of_order_is_decided_in_this_method": true, "net_moment_μB_per_formula_unit": 2.0, "band_gap_with_spin_orbit_eV": 0.0, "states_at_fermi_level_with_spin_orbit_per_eV_per_atom": 0.67, "dimensions_of_bonding": 3, "is_polar": false, "nearest_neighbours_Å": {"Np–F": 2.26, "Ag–F": 2.46}, "neighbours": {"Ag1": "8 F at 2.46 Å [AgF₈ cube]", "Ag2": "8 F at 2.47 Å [AgF₈ cube]", "Np": "8 F at 2.26 Å [NpF₈ cube]", "F": "1 Np at 2.26 Å and 3 Ag (1 at 2.46 and 2 at 2.47 Å)"}, "shortest_distances_of_other_pairs_Å": {"Ag–Ag": 3.94, "Ag–Np": 3.94}, "lowest_mixture_of_other_formulas": [{"formula": "Ag3F4", "space_group": "I-42d", "share_of_atoms": 0.583, "formation_energy_eV_per_atom": -1.253, "structure_is_by_analogy": true}, {"formula": "NpF4", "space_group": "C2/c", "share_of_atoms": 0.417, "formation_energy_eV_per_atom": -3.96, "structure_is_from": "OQMD"}], "energy_above_that_mixture_meV_per_atom": 5}, "structure": {"cell": {"a": 5.568, "c": 11.142}, "sites": [["Ag", "2a", 0, 0, 0], ["Ag", "4d", 0, 0.5, 0.25], ["Np", "2b", 0, 0, 0.5], ["F", "16m", 0.2345, 0.2345, 0.3833]], "relaxed_in": "r²SCAN+U (U = 1 eV on Np)", "before_relaxation": {"source": "a calculated one, made by putting other elements into a structure from the Materials Project or the Crystallography Open Database and relaxing it with the learned potential PET-OMat", "space_group": "I4/mmm", "cell": {"a": 5.719, "c": 11.404}, "sites": [["Ag", "2a", 0, 0, 0], ["Ag", "4d", 0, 0.5, 0.25], ["Np", "2b", 0, 0, 0.5], ["F", "16m", 0.224, 0.224, 0.3878]]}}, "notes_on_the_results": {"notes": ["Through its 8 F, each Ag shares edges with 8 Ag and 4 Np. Through its 8 F, Np shares edges with 12 Ag.", "Occupations of the f shells' natural orbitals, out of 1 for each spin, with U = 1 eV on Np: Np, majority 0.95, 0.94 × 2, 0.13, 0.07 × 3 and minority 0.12, 0.06 × 3, 0.03 × 3. These 5f orbitals are found without spin–orbit coupling, which would mix them, so the real states are combinations of them.", "The electrons with a U may settle in several states, and this is the lowest that a search found in this cell.", "Its Fermi level lies about 0.1 eV below a gap of about 1.8 eV, with 1 hole between them for every 12 atoms.", "The crystal comes out as a metal with its U, which suits insulators: a U favours moments, and an order of charges or orbitals that would open a gap can be missed."]}, "run_times": {"relaxation_and_ground_state": ["r²SCAN+U single point, 18 runs: from 16 s (12 atoms, 32 k-points, spin-polarised, light settings) to 3.3 min (24 atoms, 72 k-points, spin-polarised, light settings) on 4 vCPUs (Intel Xeon), summing to 16 min.", "r²SCAN+U single point, 10 runs (spin-polarised): from 29 s (24 atoms, 72 k-points, light settings) to 87 s (24 atoms, 300 k-points) on 16 vCPUs (Intel Xeon), summing to 8.0 min.", "r²SCAN+U search for the lowest filling of the orbitals, 2 runs (12 atoms, 16 k-points, spin-polarised, light settings): 16 to 79 s each on 4 vCPUs (Intel Xeon).", "r²SCAN+U relaxation (12 atoms, 200 k-points, spin-polarised, 14 steps): 3.3 min on 16 vCPUs (Intel Xeon).", "r²SCAN+U single point with band energies, 2 runs (12 atoms, 600 k-points, spin-polarised): 46 s (bands at 25 k-points) and 56 s (bands at 114 k-points) on 16 vCPUs (Intel Xeon).", "r²SCAN+U single point with density of states (12 atoms, 147 k-points, 1,176-point k-mesh for the density of states, spin-polarised): 25 s on 16 vCPUs (Intel Xeon).", "r²SCAN+U+SOC single point with density of states (12 atoms, 147 k-points, 1,176-point k-mesh for the density of states): 2.9 min on 16 vCPUs (Intel Xeon).", "Together these used 5.5 vCPU-hours."]}}